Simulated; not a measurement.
{"material": "I4₁/amd Sn(101) on I4/mcm V₅Si₃(101)", "family": "joints between two conductors", "design": {"substrate": "V5Si3", "film": "Sn", "fit": 1}, "method": "One abrupt interface between two stoichiometric slabs in vacuum, at 0 K, with the film strained to the substrate. Indices are on the axes of each space group's standard setting. Each crystal was relaxed beforehand in r²SCAN+rVV10 in VASP. The learned potential PET-MAD ranked its faces and endings, and with D3 chose the arrangement, and but for magnetic metals and some other magnets set the film's thinning and inner displacements and each slab's far face, which DFT holds as they are. r²SCAN+rVV10 in our DFT code (PAW, 480 eV, dipole correction) relaxed up to 6 Å on each side of the interface, and the same atoms of each slab alone, for up to three pairs of endings. The values are those of the pair with the highest work of separation less the cost of its two cuts, which is the potential's less what the bare slabs gain in DFT.", "check_against_measurements": {"summary": "The works were compared with published values for 30 pairs. The 6 pairs of solid elements, whose values rest on estimated surface energies, were 0.27 J/m² off (root mean square), but the 24 of a metal on a carbide, nitride or boride, mostly measured as liquid drops and then raised by 28% (the median by which the solid metals' calculated surface energies exceed their liquids' measured surface tensions), were 1.3 J/m² too high on average, and their differences hardly beat predicting none (1.15 against 1.26 J/m²). The work functions of 41 faces, nearly all of elements, were 0.31 eV off, and 0.11 eV too low on average. Works between other compounds, and the distance, are unchecked. About a fifth of the library was added after this comparison: most of its magnets, ordered alloys and semimetals, every crystal of over 24 atoms, and those with Pr, Nd or a noble gas.", "properties": {"work of separation": {"bar": "missed, with an error in a change of 1.18 J/m², against a bar of 0.45 and 1.44 for predicting no change", "least_change_taken_as_resolved": "1.45 J/m²"}, "contact potential": {"bar": "missed, with an error in a change of 0.41 eV, against a bar of 0.30 and 0.82 for predicting no change", "least_change_taken_as_resolved": "0.45 eV"}}}, "warnings": ["Nothing tests how far the two crystals would react in time, or whether this interface could be grown. Other faces, endings or oxygen contents can give very different values."], "caution": "Some of these results are doubtful; see the notes after them.", "substrate": {"formula": "V5Si3", "space_group": "I4/mcm", "lattice_lengths_A": [9.34, 9.34, 4.69], "face": "(101)", "cells_in_the_ending": 1, "outer_planes_before_relaxing": "V, V at 0.6 Å, VSi at 1.1 Å, V₂Si at 1.4 Å", "on_the_relaxed_bare_face": "each element's outermost atom lies at a depth of 0.0 Å for V and 0.7 Å for Si", "bare_work_function_eV": 3.84}, "film": {"formula": "Sn", "space_group": "I4_1/amd", "lattice_lengths_A": [5.836, 5.836, 3.185], "face": "(101)", "cells_in_the_ending": 1, "outer_planes_before_relaxing": "Sn, Sn at 0.7 Å, Sn at 2.8 Å", "note": "The lattice lengths are the unstrained crystal's, and the bare levels the strained film's.", "bare_work_function_eV": 4.05}, "fit": "5 cells of Sn(101) on 2 of V₅Si₃(101), with [1-3-1] along [010], in 97.6 Å² and 146 atoms; the film is strained by +4.3% and −3.6% in the plane and +0.4% along its normal", "values": {"work_of_separation_J_per_m2": 2.71, "shortest_distance_across_A": 2.7, "contact_potential_eV": 0.21}, "standard_errors": {}, "definitions": {"work_of_separation_J_per_m2": "The energy to part the interface into two relaxed slabs, with the film still strained.", "shortest_distance_across_A": "The shortest distance between an atom of the substrate and one of the film.", "contact_potential_eV": "The film's work function less the substrate's, on the bare faces that join."}, "search": ["the learned potential PET-MAD, with D3's dispersion, relaxed 96 placings of 3 pairs of endings, and has a work of separation of 2.89 J/m² for this one", "V₅Si₃ ends, before relaxing and in one cell of its face, in V, V at 0.6 Å, VSi at 1.1 Å, V₂Si at 1.4 Å", "Sn ends, before relaxing and in one cell of its face, in Sn, Sn at 0.7 Å, Sn at 2.8 Å"], "other_endings": ["in the same DFT with V₅Si₃ ending in V, VSi at 0.5 Å, V₂Si at 0.8 Å, Si at 1.1 Å, which ranks 0.18 J/m² behind: contact potential −0.30 eV and work of separation 2.36 J/m², with a bare work function of 4.35 eV for V₅Si₃ and Sn–Si nearest across (its joined cell's furthest atom, of Sn, moved 2.01 Å; less sure, for a rearranged joined cell and a slab that may have changed form)", "in the same DFT with V₅Si₃ ending in VSi, V₂Si at 0.4 Å, Si at 0.7 Å, V at 1.1 Å, which ranks 0.59 J/m² behind: contact potential −0.27 eV and work of separation 2.12 J/m², with a bare work function of 4.32 eV for V₅Si₃ and Sn–Si nearest across (its joined cell's furthest atom, of Sn, moved 1.60 Å; less sure, for a rearranged joined cell and a slab that may have changed form)"], "bonding": "shortest distance across 2.70 Å (Sn–V, the film's atom first); contacts within 1.17 times their covalent radii and 0.7 Å of both atoms' shortest: Sn–V 31.8 per nm² at 2.70–3.40 Å, Sn–Si 4.1 per nm² at 2.75–2.89 Å", "structure": {"cell_A": [[-6.224, 6.964, 0.0], [-7.793, -6.964, 0.0], [0.0, 0.0, 38.4]], "symbols": "Si V V Si V Si V V Si V V Si V Si V V Si V V Si V Si V V Si V V Si V Si V V Si V V Si V Si V V Si V V Si V Si V V Si V V Si V Si V V Si V V Si V Si V V Si V V Si V Si V V Si V V Si V Si V V Si V V Si V Si V V Si V V Si V Si V V Sn Sn Sn Sn Sn Sn Sn Sn Sn Sn Sn Sn Sn Sn Sn Sn Sn Sn Sn Sn Sn Sn Sn Sn Sn Sn Sn Sn Sn Sn Sn Sn Sn Sn Sn Sn Sn Sn Sn Sn Sn Sn Sn Sn Sn Sn Sn Sn Sn Sn", "substrate_atoms": 96, "positions_from_the_learned_potential_A": [[-4.25, 0.45, 6.88], [-9.26, -0.98, 7.17], [-6.67, 0.37, 7.13], [-10.5, -3.18, 7.0], [-5.0, 2.71, 7.42], [-6.26, 4.85, 7.46], [-2.2, 1.42, 7.89], [-11.83, -1.5, 8.37], [-7.82, -4.88, 8.91], [-9.02, -2.71, 9.08], [-7.37, -0.33, 9.15], [-3.44, 3.17, 9.19], [-4.81, 1.07, 9.34], [-9.87, -0.47, 9.6], [-5.72, 3.93, 9.9], [-2.01, 1.64, 10.58], [-12.7, -0.91, 10.91], [-10.73, -2.39, 11.18], [-8.14, -1.03, 11.28], [-4.26, 2.47, 11.29], [-6.52, 1.37, 11.4], [-8.55, -3.46, 11.62], [-3.72, 0.12, 12.01], [-5.59, 4.08, 12.63], [-1.54, 0.7, 13.02], [-2.79, 2.82, 13.27], [-8.93, -1.74, 13.38], [-5.06, 1.75, 13.35], [-13.38, -0.38, 13.47], [-11.38, -1.84, 13.71], [-8.1, -4.39, 14.09], [-3.58, 0.29, 14.7], [-6.48, 4.65, 15.13], [-4.47, 3.18, 15.27], [-9.74, -2.48, 15.5], [-5.87, 1.08, 15.43], [-8.08, -0.03, 15.56], [-2.32, 2.1, 15.87], [-12.3, -1.2, 16.13], [-7.93, -4.23, 16.79], [-10.08, -0.72, 17.06], [-4.34, 1.43, 17.28], [-10.47, -3.19, 17.78], [-6.63, 0.46, 17.6], [-7.9, -1.67, 17.67], [-5.12, 3.84, 17.62], [-1.94, 1.05, 18.26], [-12.01, -0.91, 18.68], [-11.26, 0.45, 6.88], [-2.25, -0.98, 7.17], [-7.45, -6.59, 7.13], [-9.71, 3.78, 7.0], [-5.78, -4.26, 7.42], [-7.05, -2.11, 7.46], [-9.21, 1.42, 7.89], [-4.82, -1.5, 8.37], [-7.03, 2.08, 8.91], [-8.23, 4.25, 9.08], [-6.58, 6.64, 9.15], [-10.44, 3.17, 9.19], [-11.82, 1.07, 9.34], [-2.86, -0.47, 9.6], [-6.5, -3.03, 9.9], [-9.02, 1.64, 10.58], [-5.69, -0.91, 10.91], [-3.72, -2.39, 11.18], [-7.36, 5.93, 11.28], [-5.04, -4.5, 11.29], [-7.3, -5.59, 11.4], [-7.76, 3.51, 11.62], [-10.73, 0.12, 12.01], [-6.37, -2.88, 12.63], [-8.55, 0.7, 13.02], [-9.8, 2.82, 13.26], [-8.15, 5.23, 13.38], [-5.84, -5.21, 13.35], [-6.37, -0.38, 13.47], [-4.37, -1.84, 13.71], [-7.31, 2.57, 14.09], [-10.59, 0.29, 14.7], [-7.27, -2.32, 15.13], [-5.25, -3.78, 15.28], [-8.95, 4.48, 15.5], [-6.66, -5.88, 15.43], [-1.07, -0.03, 15.57], [-9.33, 2.1, 15.87], [-5.3, -1.21, 16.13], [-7.14, 2.73, 16.78], [-3.09, -0.72, 17.07], [-11.36, 1.42, 17.27], [-9.69, 3.76, 17.79], [-7.43, -6.49, 17.61], [-7.12, 5.3, 17.66], [-5.9, -3.14, 17.65], [-8.92, 1.06, 18.25], [-5.02, -0.96, 18.68], [-7.14, -3.33, 31.52], [-2.54, 2.15, 31.29], [-8.63, -4.01, 28.9], [-3.99, 1.48, 28.59], [-2.17, 2.29, 26.19], [-7.28, -3.39, 25.61], [-3.72, 1.52, 23.03], [-8.87, -4.16, 22.98], [-4.05, 1.46, 20.04], [-8.46, -3.94, 19.64], [-5.27, 0.85, 31.52], [-8.46, -0.64, 31.29], [-6.75, 0.17, 28.9], [-9.91, -1.31, 28.59], [-8.09, -0.5, 26.19], [-5.4, 0.79, 25.61], [-9.69, -1.29, 23.09], [-7.06, -0.03, 23.18], [-9.74, -1.35, 20.05], [-7.06, 0.07, 20.27], [-11.19, -1.93, 31.52], [-6.59, 3.54, 31.29], [-4.88, 4.35, 28.9], [-8.04, 2.87, 28.59], [-6.22, 3.68, 26.19], [-11.33, -2.0, 25.61], [-7.93, 2.84, 23.05], [-5.25, 4.13, 23.29], [-7.61, 3.04, 19.61], [-4.98, 4.17, 20.43], [-9.32, 2.24, 31.52], [-12.51, 0.75, 31.29], [-10.8, 1.57, 28.9], [-7.74, -6.88, 28.59], [-12.14, 0.9, 26.19], [-9.45, 2.18, 25.61], [-13.64, 0.2, 23.25], [-10.94, 1.42, 22.93], [-0.08, 0.04, 20.29], [-11.0, 1.54, 19.97], [-1.22, -0.54, 31.52], [-4.41, -2.03, 31.29], [-2.71, -1.22, 28.9], [-5.87, -2.7, 28.59], [-4.04, -1.89, 26.19], [-1.36, -0.6, 25.61], [-5.5, -2.6, 23.37], [-2.85, -1.35, 23.01], [-5.91, -2.8, 20.5], [-2.71, -1.37, 20.03]], "relaxed_positions_A": [[-4.25, 0.45, 6.88], [-9.26, -0.98, 7.17], [-6.67, 0.37, 7.13], [-10.5, -3.18, 7.0], [-5.0, 2.71, 7.42], [-6.26, 4.85, 7.46], [-2.2, 1.42, 7.89], [-11.83, -1.5, 8.37], [-7.82, -4.88, 8.91], [-9.02, -2.71, 9.08], [-7.37, -0.33, 9.15], [-3.44, 3.17, 9.19], [-4.81, 1.07, 9.34], [-9.87, -0.47, 9.6], [-5.72, 3.93, 9.9], [-2.01, 1.64, 10.58], [-12.7, -0.91, 10.91], [-10.73, -2.39, 11.18], [-8.14, -1.03, 11.28], [-4.26, 2.47, 11.29], [-6.52, 1.37, 11.4], [-8.55, -3.46, 11.62], [-3.72, 0.12, 12.01], [-5.59, 4.08, 12.63], [-1.54, 0.7, 13.02], [-2.8, 2.83, 13.27], [-8.93, -1.74, 13.39], [-5.06, 1.75, 13.36], [-13.38, -0.37, 13.47], [-11.38, -1.85, 13.74], [-8.09, -4.4, 14.1], [-3.59, 0.28, 14.71], [-6.47, 4.64, 15.15], [-4.45, 3.16, 15.3], [-9.73, -2.49, 15.51], [-5.87, 1.07, 15.45], [-8.06, -0.04, 15.58], [-2.31, 2.09, 15.88], [-12.31, -1.19, 16.17], [-7.92, -4.23, 16.8], [-10.08, -0.7, 17.04], [-4.36, 1.46, 17.31], [-10.46, -3.21, 17.79], [-6.63, 0.47, 17.64], [-7.91, -1.68, 17.66], [-5.12, 3.85, 17.62], [-1.97, 1.04, 18.3], [-11.99, -0.87, 18.67], [-11.26, 0.45, 6.88], [-2.25, -0.98, 7.17], [-7.45, -6.59, 7.13], [-9.71, 3.78, 7.0], [-5.78, -4.26, 7.42], [-7.05, -2.11, 7.46], [-9.21, 1.42, 7.89], [-4.82, -1.5, 8.37], [-7.03, 2.08, 8.91], [-8.23, 4.25, 9.08], [-6.58, 6.64, 9.15], [-10.44, 3.17, 9.19], [-11.82, 1.07, 9.34], [-2.86, -0.47, 9.6], [-6.5, -3.03, 9.9], [-9.02, 1.64, 10.58], [-5.69, -0.91, 10.91], [-3.72, -2.39, 11.18], [-7.36, 5.93, 11.28], [-5.04, -4.5, 11.29], [-7.3, -5.59, 11.4], [-7.76, 3.51, 11.62], [-10.73, 0.12, 12.01], [-6.37, -2.88, 12.63], [-8.55, 0.7, 13.02], [-9.8, 2.83, 13.27], [-8.14, 5.22, 13.39], [-5.84, -5.22, 13.36], [-6.37, -0.37, 13.47], [-4.38, -1.85, 13.75], [-7.31, 2.56, 14.11], [-10.6, 0.29, 14.71], [-7.26, -2.32, 15.14], [-5.24, -3.8, 15.3], [-8.94, 4.48, 15.52], [-6.67, -5.89, 15.45], [-1.06, -0.05, 15.59], [-9.32, 2.09, 15.88], [-5.3, -1.2, 16.18], [-7.14, 2.72, 16.81], [-3.08, -0.7, 17.05], [-11.39, 1.44, 17.3], [-9.67, 3.74, 17.81], [-7.44, -6.47, 17.66], [-7.13, 5.29, 17.68], [-5.89, -3.12, 17.67], [-8.94, 1.02, 18.28], [-4.99, -0.92, 18.7], [-7.03, -3.29, 31.59], [-2.42, 2.18, 31.36], [-8.51, -3.97, 28.97], [-3.88, 1.52, 28.66], [-2.06, 2.32, 26.26], [-7.16, -3.35, 25.68], [-3.75, 1.54, 23.12], [-8.87, -4.17, 23.23], [-4.04, 1.41, 20.12], [-8.43, -3.95, 19.62], [-5.16, 0.89, 31.59], [-8.35, -0.6, 31.36], [-6.64, 0.21, 28.97], [-9.8, -1.27, 28.66], [-7.98, -0.46, 26.26], [-5.29, 0.83, 25.68], [-9.71, -1.32, 23.1], [-7.05, -0.03, 23.28], [-9.75, -1.38, 20.1], [-7.08, 0.01, 20.32], [-11.08, -1.9, 31.59], [-6.47, 3.57, 31.36], [-4.77, 4.39, 28.97], [-7.93, 2.91, 28.66], [-6.11, 3.72, 26.26], [-11.21, -1.96, 25.68], [-7.93, 2.85, 23.02], [-5.22, 4.16, 23.35], [-7.63, 2.99, 19.66], [-5.0, 4.16, 20.42], [-9.2, 2.28, 31.59], [-12.39, 0.79, 31.36], [-10.69, 1.6, 28.97], [-7.63, -6.84, 28.66], [-12.03, 0.93, 26.26], [-9.34, 2.22, 25.68], [-13.55, 0.22, 23.31], [-10.85, 1.49, 23.0], [-0.07, 0.04, 20.36], [-10.98, 1.52, 20.02], [-1.11, -0.51, 31.59], [-4.3, -2.0, 31.36], [-2.59, -1.18, 28.97], [-5.75, -2.66, 28.66], [-3.93, -1.85, 26.26], [-1.24, -0.57, 25.68], [-5.45, -2.55, 23.43], [-2.79, -1.33, 23.07], [-5.91, -2.82, 20.55], [-2.69, -1.38, 20.07]], "largest_force_eV_per_A": 0.025}, "notes_on_the_results": {"warnings": ["The joined cell has rearranged, moving an atom of Sn in Sn by 1.7 Å, and another search could end elsewhere.", "In the joined cell, through much of the slab of Sn, some distances between neighbours have changed by about 0.3 Å beyond any strain, so it may no longer have the structure that is named."]}, "run_times": ["structure search with the learned potential PET-MAD and D3 (146 atoms): 415 s on 16 vCPUs (AMD EPYC).", "r²SCAN+rVV10 relaxation of a slab in our DFT code, 7 runs (50 to 146 atoms): 101 to 352 s each on 16 vCPUs (AMD EPYC, Intel Xeon).", "r²SCAN+rVV10 single point of a slab in our DFT code, 3 runs (146 atoms): 202 to 238 s each on 60 vCPUs (Intel Xeon).", "r²SCAN+rVV10 single point of a slab in our DFT code, 4 runs (50 to 96 atoms): 65 to 106 s each on 16 vCPUs (AMD EPYC)."]}